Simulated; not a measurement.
{"formula": "K3Zn2SnF9", "space_group": "P-3m1", "property": "electric field gradients and quadrupole couplings", "method": {"name": "r²SCAN", "program": "dft", "known_error": "In our tests on 74 crystals, 83 quadrupole couplings of various elements lay typically 10% from the measured ones, and within 25% four times in five, though small ones can be far off."}, "notes": ["The gradients are for atoms at rest. Vzz is the tensor's principal value of largest size. A coupling is the size of eQVzz/h, for the isotope's tabulated quadrupole moment Q (Stone, IAEA, INDC(NDS)-0833, 2021). A site's number counts its element's sites in the structure's order.", "Spin–orbit coupling is left out, which can move the gradients at and beside Sn. In our tests it moved some heavy elements' by next to nothing, and Bi's in Bi₂Se₃ by over half.", "The remaining notes are on the crystal's structure and ground state.", "The gap of a halide in r²SCAN is typically 25 to 35% too narrow, by our tests."], "values": {"sites": {"K1": {"Vzz_1e21_V_per_m2": -0.3, "asymmetry": 0.0, "isotope": "39K", "quadrupole_coupling_size_MHz": 0.436, "highest_NQR_line_MHz": 0.218}, "K2": {"Vzz_1e21_V_per_m2": 0.9, "asymmetry": 0.0, "isotope": "39K", "quadrupole_coupling_size_MHz": 1.32, "highest_NQR_line_MHz": 0.659}, "Zn": {"Vzz_1e21_V_per_m2": 0.37, "asymmetry": 0.0, "Vzz_axis": "along c", "isotope": "67Zn", "quadrupole_coupling_size_MHz": 1.1, "highest_NQR_line_MHz": 0.329}, "Sn": {"Vzz_1e21_V_per_m2": -4.61, "asymmetry": 0.0}, "F1": {"Vzz_1e21_V_per_m2": 8.98, "asymmetry": 0.03}, "F2": {"Vzz_1e21_V_per_m2": 7.04, "asymmetry": 0.11}}}, "structure": {"cell": {"a": 5.868, "c": 7.725}, "sites": [["K", "1a", 0, 0, 0], ["K", "2d", "1/3", "2/3", 0.2856], ["Zn", "2d", "1/3", "2/3", 0.8482], ["Sn", "1b", 0, 0, 0.5], ["F", "3e", 0.5, 0, 0], ["F", "6i", 0.1716, 0.8284, 0.7005]], "relaxed_in": "r²SCAN", "starting_structure": "a calculated one from the Alexandria database"}, "ground_state": {"method": "r²SCAN", "program": "dft", "energy_above_hull_meV_per_atom": 78, "magnetic_order": "none"}, "run_times": {"this_property": ["r²SCAN single point with electric field gradients (15 atoms, 240 k-points): 21 s on 4 vCPUs (Intel Xeon)."]}}